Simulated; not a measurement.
{"formula": "RbCuPaSe3", "space_group": "Cmcm", "property": "electric field gradients and quadrupole couplings", "method": {"name": "r²SCAN+rVV10", "program": "dft", "known_error": "In our tests on 74 crystals, none a known magnet or with a U, 83 quadrupole couplings lay typically 10% from the measured ones, but small ones can be far off, and in four salts with nearly degenerate d orbitals Fe's Mössbauer splittings were mostly 1.6 to 3 times too large."}, "notes": ["The gradients are for atoms at rest. Vzz is the tensor's principal value of largest size. A coupling is the size of eQVzz/h, for the isotope's tabulated quadrupole moment Q (Stone, IAEA, INDC(NDS)-0833, 2021). A site's number counts its element's sites in the structure's order.", "Spin–orbit coupling is left out, which can move the gradients at and beside Pa. In our tests it moved some heavy elements' by next to nothing, and Bi's in Bi₂Se₃ by over half.", "The gradients are those of the magnetic state, whose order, uneven filling of the orbitals or slight distortion can give a site a gradient or an asymmetry that the structure's symmetry forbids. Where it makes a site's atoms differ, the largest is given. An NQR line leaves out the hyperfine field of that order, which would split it.", "The remaining notes are on the crystal's structure and ground state.", "Few compounds of Pa have been made, so a missing competing phase is likelier than usual.", "A partly filled 5f shell has several states in r²SCAN, and a calculation can end in one that is up to 0.1 eV per atom above the lowest, with another gap and another ranking of the magnetic orders.", "r²SCAN puts the filled 5f levels of protactinium too high and the empty ones too low, so the real gap may be much wider than r²SCAN's.", "With spin–orbit coupling a gap in r²SCAN+rVV10 is usually too narrow, so it needn't be nearer the real one than the gap without.", "r²SCAN+rVV10 can choose the wrong magnetic order, or give one to a crystal that really has none."], "caution": "Some of these results are doubtful; see the notes after them.", "structure": {"cell": {"a": 4.157, "b": 14.846, "c": 10.775}, "sites": [["Rb", "4c", 0, 0.2565, 0.25], ["Cu", "4c", 0, 0.5337, 0.25], ["Pa", "4a", 0, 0, 0], ["Se", "4c", 0, 0.9384, 0.25], ["Se", "8f", 0, 0.3745, 0.5625]], "relaxed_in": "r²SCAN+rVV10", "starting_structure": "a calculated one from the Open Quantum Materials Database"}, "values": {"sites": {"Rb": {"Vzz_1e21_V_per_m2": -1.51, "asymmetry": 0.74, "isotope": "87Rb", "quadrupole_coupling_size_MHz": 4.86, "highest_NQR_line_MHz": 2.65}, "Cu": {"Vzz_1e21_V_per_m2": 0.31, "asymmetry": 0.23, "Vzz_axis": "along b", "isotope": "63Cu", "quadrupole_coupling_size_MHz": 1.67, "highest_NQR_line_MHz": 0.841}, "Pa": {"Vzz_1e21_V_per_m2": null}, "Se1": {"Vzz_1e21_V_per_m2": 10.0, "asymmetry": 0.7}, "Se2": {"Vzz_1e21_V_per_m2": 11.2, "asymmetry": 0.05}}}, "ground_state": {"method": "r²SCAN+rVV10", "program": "dft", "energy_above_hull_meV_per_atom": 0, "magnetic_order": "antiferromagnetic"}, "notes_on_the_results": {"notes": ["In 10²¹ V/m², Vzz comes out as −7.38 (asymmetry 0.93) at Pa. That isn't given as a value, since the f shell may be partly filled, and this calculation can't be relied on for which of its orbitals are filled.", "By Löwdin's projections, Cu's d orbitals hold 9.78 electrons, and dxy + dx²−y² − (dxz + dyz)/2 − dz² is −0.02, with z along the axis of Vzz. These counts move charge from anions to cations, so they compare only between sites with like neighbours, and to about 0.03 electron. A positive imbalance makes Vzz more positive, but uneven p orbitals, which aren't counted, often outweigh it.", "Where the asymmetry is near 1, Vzz's sign and axis say little.", "The remaining notes are on the crystal's structure and ground state.", "The ground state's moments on protactinium are the spins alone, without the orbital moments that spin–orbit coupling brings. The real moments on protactinium, and their order, may be quite different, or they may vanish.", "The ground state's band edges weren't searched for again with spin–orbit coupling, so its gap with that may be too wide."]}, "run_times": {"this_property": ["r²SCAN+rVV10 single point with electric field gradients (24 atoms, 60 k-points, spin-polarised): 9.0 min on 16 vCPUs (Intel Xeon).", "r²SCAN+rVV10 single point (24 atoms, 60 k-points, spin-polarised): 13 min on 16 vCPUs (Intel Xeon).", "Together these used 6.0 vCPU-hours."]}}